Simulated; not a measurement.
{"material": "amorphous InGaZnO₄", "defect": "interstitial Pt", "method": "These results are calculated by density functional theory, in the hybrid HSE06 unless a key names another functional. The film is modelled by 6 periodic cells, with no surface, which were chosen from 8 for a low energy and a wide gap. First the learned potential PET-MAD-S 1.6 quenched them from the melt at about 60 K/ps, with springs to keep hot anions from pairing. r²SCAN then aged each by keeping whichever of over 100 local disturbances lowered it, and r²SCAN+rVV10 relaxed it to zero stress. Plain r²SCAN then relaxed its atoms once more. Each site is a random hollow of a cell. The film only relaxes about the defect, and isn't melted or annealed with it, so an impurity that was there during growth may be bonded otherwise. The search can move the defect by a bond or more, and to another place at each charge. Our plane-wave PAW DFT code relaxed each charge at fixed volume and spin, first in r²SCAN (500 eV) from distorted starts and from the neighbouring charges' structures, and then in HSE06 (450 eV) from the best of those, at the k-point (¼, ¼, ¼), with Γ too for the band edges. Spin–orbit coupling and zero-point motion are left out. Charged cells have Kumagai and Oba's correction, and vertical levels that of Gake et al., both in our own code, with the film's dielectric constants from perturbation theory in r²SCAN, at Γ in one to three of its cells.", "known_error": "In our tests, mostly on vacancies, H and main-group guests in oxides and nitrides, a site's thermodynamic level in HSE06 moved by 0.05 eV in VASP at the same structures (root mean square), by 0.2 in a cell four times as large, and by 0.2 with 60% more starts, which moved a mean of six sites by 0.1. Most hardly moved, and a few by 1 eV or more. Those starts moved HSE06's vertical levels by 0.4 eV, and formation energies in both HSE06 and r²SCAN by 0.2, apart from two sites in Si₃N₄. Where we compared them, HSE06's gaps of such cells lay from about 1.5 eV under measured ones (SiO₂ and AlN) to about 1 over (Nb₂O₅), so whether a level near an edge is in a real film's gap isn't settled.", "check_against_measurements": "In HSE06, eleven vertical levels in amorphous oxides were 0.9 eV from measured absorption, photoemission and detrapping energies (root mean square), which misses our bar of 0.6, though an absorption also has the attraction that these leave out. The error in a change was 1.2 eV, against 2.1 for predicting none. HSE06's thermodynamic levels in two silicate glasses failed against redox potentials in melts: under 80% of pairs were in order, and changes were worse than predicting none. A melt compensates each charge and these cells don't, and the errors follow the defect's charge, by about 1 eV for each unit.", "definitions": "A level is the Fermi level at which two relaxed charges are equal in energy, whatever barrier lies between them. A vertical level keeps the atoms of its first charge, and has no attraction between electron and hole. Each method's edges are its own highest filled and lowest empty levels of the same cell with nothing added. They can be tail states, and they and the film's own traps can lie on the miscoordinated atoms that a fast quench leaves. U is the level at which a charge gains an electron less that at which it loses one. It is given only at sites where every carrier is on or beside the defect, and the spin on the Pt changes in both steps with no bond between anions made or broken, so its mean needn't be the difference of the mean levels. A carrier counts as spread if under about half of it lies in a sphere of 15 atoms' volume. So small a cell can't hold a shallow, hydrogen-like state. A state with no unpaired electron is spin-restricted. Each method has its own state of each charge, which is the lowest that it found, except that one with a spread carrier has to be 0.7 eV lower to count, and one with a carrier trapped elsewhere 0.5 eV. Charges that weren't tried can be lower, as the film itself can trap further carriers. A bond is any contact within 0.45 Å of the covalent radii's sum that no third atom bridges at over 80°. Formation energies have the Fermi level at the method's own valence edge, and exchange atoms with fcc Pt. They leave out what the glass itself gained, where undoing the defect shows a gain. If the Pt held all the change, its formal valence would be the charge. An atom's spin or share is that in its Voronoi cell.", "charges_tried": ["+3", "+2", "+1", "0", "−1"], "charges_left_out_as_too_large_for_the_cell": ["+4"], "site": "4 of 6", "place_angstrom": [5.08, 9.54, 9.24], "the_host_cells_atoms_by_number_of_bonds_in_r2scan": {"Ga": {"4": 9, "5": 5, "6": 1}, "In": {"5": 5, "6": 10}, "O": {"3": 24, "4": 36}, "Zn": {"4": 11, "5": 4}}, "structure_before_relaxing_made_from_the_r2scan_host": {"lattice_angstrom": [[10.903, -0.011, -0.027], [-0.012, 10.698, -0.102], [-0.027, -0.1, 10.955]], "positions_angstrom": {"Ga1": [5.69, 5.49, 4.15], "Ga2": [9.83, 1.01, 4.79], "Ga3": [9.52, 4.23, 11.1], "Ga4": [4.11, -0.54, 3.29], "Ga5": [3.78, 9.61, 0.17], "Ga6": [2.34, 6.7, 9.95], "Ga7": [9.78, 8.36, 5.24], "Ga8": [8.16, 7.44, -0.08], "Ga9": [10.02, 4.22, 5.88], "Ga10": [1.46, 1.82, 6.13], "Ga11": [1.55, 4.39, 7.52], "Ga12": [-0.01, 6.71, 0.47], "Ga13": [7.14, 2.9, 5.71], "Ga14": [5.01, 8.21, 5.47], "Ga15": [5.27, 1.11, 8.09], "In16": [8.59, 1.51, 8.51], "In17": [2.72, 9.09, 8.07], "In18": [6.26, 4.55, 12.26], "In19": [7.21, 10.22, 10.59], "In20": [3.75, 6.66, 1.92], "In21": [1.58, 0.93, 1.96], "In22": [7.14, 10.53, 5.3], "In23": [9.68, 1.56, 0.81], "In24": [7.26, 4.57, 8.95], "In25": [11.16, 9.44, 10.3], "In26": [0.88, 8.36, 2.6], "In27": [9.12, 5.59, 3.28], "In28": [4.13, 5.8, 7.1], "In29": [4.2, 4.17, -1.23], "In30": [3.87, 2.98, 3.33], "O31": [9.85, 7.59, 10.16], "O32": [3.21, 2.49, 10.66], "O33": [10.76, 5.06, 7.33], "O34": [8.02, 0.63, 1.49], "O35": [9.54, 3.87, 1.92], "O36": [7.96, 1.67, 4.49], "O37": [6.08, 3.6, 10.45], "O38": [9.01, 0.54, 6.68], "O39": [3.69, 0.23, 8.37], "O40": [5.23, 7.38, 3.78], "O41": [9.3, 10.7, 9.89], "O42": [10.69, 9.85, 1.39], "O43": [1.63, 2.57, 7.81], "O44": [3.7, 7.79, 6.78], "O45": [4.45, 4.93, 2.85], "O46": [3.91, 9.66, 4.97], "O47": [2.21, 10.51, 0.02], "O48": [7.72, 8.63, 1.25], "O49": [5.56, 3.63, 4.93], "O50": [2.52, 4.99, 6.0], "O51": [9.61, 8.48, 7.1], "O52": [2.04, 9.99, 3.12], "O53": [8.32, 4.37, 5.25], "O54": [5.74, 2.71, 2.07], "O55": [2.07, 6.73, 3.03], "O56": [0.3, 5.04, -0.19], "O57": [-0.04, 4.95, 4.36], "O58": [3.71, 8.11, 9.82], "O59": [3.05, 5.4, 11.16], "O60": [10.59, 1.43, 3.07], "O61": [8.25, 6.23, 7.98], "O62": [0.65, 8.06, 4.85], "O63": [8.11, 5.48, 10.88], "O64": [6.79, 0.59, 8.94], "O65": [1.24, 7.59, 8.7], "O66": [5.65, 6.68, 0.85], "O67": [0.68, 2.01, 0.3], "O68": [3.73, 1.06, 2.41], "O69": [1.96, 3.17, 2.44], "O70": [5.79, 6.15, 5.9], "O71": [6.55, 8.85, 6.33], "O72": [7.79, 3.18, 7.49], "O73": [5.41, 5.67, 8.77], "O74": [10.7, 2.55, 5.58], "O75": [2.7, 5.26, 8.66], "O76": [1.02, 10.36, 8.58], "O77": [4.71, 2.93, 8.02], "O78": [8.9, 2.84, 10.13], "O79": [7.13, 5.43, 2.98], "O80": [0.73, 0.15, 5.84], "O81": [7.06, 8.27, 9.62], "O82": [9.15, 9.87, 4.26], "O83": [2.93, 2.13, 5.09], "O84": [6.08, 10.27, 3.39], "O85": [8.66, 7.05, 4.75], "O86": [10.09, 7.01, 2.05], "O87": [5.94, 1.32, 6.31], "O88": [4.17, 8.82, 1.79], "O89": [1.47, 7.77, 0.44], "O90": [5.23, 10.69, 0.02], "Zn91": [7.69, 8.19, 7.76], "Zn92": [10.29, 6.86, 8.16], "Zn93": [1.55, 6.1, 4.72], "Zn94": [0.2, 3.35, 3.21], "Zn95": [1.78, 3.77, 0.58], "Zn96": [10.51, 10.23, 7.29], "Zn97": [5.43, 7.18, 9.97], "Zn98": [4.33, 2.7, 6.2], "Zn99": [8.96, 9.74, 2.29], "Zn100": [1.98, 9.57, 5.04], "Zn101": [7.74, 6.07, 6.13], "Zn102": [6.83, 1.35, 2.84], "Zn103": [2.18, 1.23, 9.48], "Zn104": [4.72, 1.74, 0.7], "Zn105": [6.16, 8.3, 2.34], "Pt106": [5.08, 9.54, 9.24]}}, "gap_in_hse06_ev": 2.78, "gap_in_r2scan_ev": 1.63, "levels": [{"charges": "+3/+2", "above_valence_edge_in_hse06_ev": 1.14, "below_conduction_edge_in_hse06_ev": 1.65, "above_valence_edge_in_r2scan_ev": 0.37}, {"charges": "+2/+1", "above_valence_edge_in_hse06_ev": 2.18, "below_conduction_edge_in_hse06_ev": 0.6, "above_valence_edge_in_r2scan_ev": 1.13}, {"charges": "+1/0", "above_valence_edge_in_hse06_ev": 1.73, "below_conduction_edge_in_hse06_ev": 1.06, "above_valence_edge_in_r2scan_ev": 0.98}, {"charges": "0/−1", "above_valence_edge_in_hse06_ev": null, "below_conduction_edge_in_hse06_ev": null, "notes_on_hse06": ["Here there is no value, as a carrier is spread over the cell at charge −1."]}, {"charges": "+2/0", "above_valence_edge_in_hse06_ev": 1.96, "below_conduction_edge_in_hse06_ev": 0.83, "above_valence_edge_in_r2scan_ev": 1.05}], "vertical_levels": [{"from_charge": "+3", "to_charge": "+2", "above_valence_edge_in_hse06_ev": 2.44, "below_conduction_edge_in_hse06_ev": 0.35}, {"from_charge": "+2", "to_charge": "+3", "above_valence_edge_in_hse06_ev": -0.12, "below_conduction_edge_in_hse06_ev": 2.9, "notes_on_hse06": ["Here it lies within the valence band."]}, {"from_charge": "+1", "to_charge": "+2", "above_valence_edge_in_hse06_ev": 0.1, "below_conduction_edge_in_hse06_ev": 2.69}, {"from_charge": "+1", "to_charge": "0", "above_valence_edge_in_hse06_ev": 2.69, "below_conduction_edge_in_hse06_ev": 0.1}, {"from_charge": "0", "to_charge": "+1", "above_valence_edge_in_hse06_ev": 0.8, "below_conduction_edge_in_hse06_ev": 1.98}], "u_by_charge_in_hse06_ev": {"+2": 1.05, "+1": -0.46}, "states_in_hse06": [{"charge": "+3", "unpaired_electrons": 1, "carriers": "on or beside the defect", "lowest_of_the_charges_tried_at_fermi_levels": "below 1.14 eV", "formation_energy_in_r2scan_ev": -1.26, "correction_included_in_hse06_ev": 2.09, "bonds_of_the_added_Pt": "O at 1.86, O at 1.99, O at 1.99, O at 2.04, Zn at 2.84 Å", "atoms_with_most_spin": [{"atom": "O39", "spin": 0.53, "from_the_added_atom_angstrom": 1.9, "bonds": "Pt at 1.86, Ga at 1.91 Å"}, {"atom": "Pt106", "spin": 0.41}], "other_minima": [{"uncorrected_energy_over_this_in_hse06_ev": 0.6, "unpaired_electrons": 1}], "unpaired_electrons_tried_in_either_method": [1, 3], "starts": {"HSE06": 2, "r²SCAN": 34}, "largest_force_ev_per_angstrom": 0.029, "relaxed_positions_of_atoms_that_moved_over_0.15_angstrom": {"Ga1": [5.78, 5.5, 3.99], "Ga2": [9.7, 0.94, 5.07], "Ga3": [9.6, 4.23, 10.92], "Ga6": [2.22, 6.74, 10.11], "Ga8": [7.95, 7.45, -0.06], "Ga9": [9.99, 4.19, 6.05], "Ga10": [1.2, 1.49, 6.74], "Ga11": [1.53, 4.39, 7.69], "Ga12": [-0.17, 6.8, 0.6], "Ga13": [7.03, 2.88, 5.54], "Ga14": [5.02, 8.01, 5.42], "Ga15": [5.97, 1.88, 8.17], "In16": [9.01, 1.71, 8.3], "In17": [2.68, 8.54, 7.92], "In18": [6.48, 4.55, 12.15], "In22": [7.13, 10.38, 5.26], "In23": [9.76, 1.91, 1.75], "In26": [1.0, 8.3, 2.73], "In27": [9.28, 5.41, 3.33], "In28": [4.3, 5.52, 7.09], "In29": [4.13, 4.34, -1.19], "In30": [4.19, 2.95, 3.08], "O31": [9.71, 7.67, 10.29], "O32": [3.17, 2.72, 10.81], "O34": [8.22, 0.65, 1.41], "O35": [9.25, 3.89, 1.7], "O38": [8.7, 0.37, 6.7], "O39": [4.34, 0.95, 8.49], "O41": [10.49, 10.91, 9.08], "O42": [10.84, 9.95, 1.52], "O43": [1.54, 2.58, 8.21], "O44": [3.67, 7.44, 6.56], "O45": [4.67, 4.92, 2.62], "O47": [2.15, 10.64, -0.14], "O48": [7.73, 8.78, 1.2], "O49": [5.35, 3.43, 4.83], "O50": [2.53, 4.77, 6.11], "O51": [9.52, 8.32, 7.06], "O52": [2.1, 10.0, 3.26], "O54": [5.94, 2.63, 1.89], "O55": [2.21, 6.69, 3.16], "O56": [0.37, 5.16, 0.0], "O57": [0.04, 4.72, 4.54], "O59": [3.1, 5.54, 11.25], "O60": [10.7, 1.59, 3.56], "O64": [7.26, 0.98, 9.21], "O65": [1.04, 7.8, 8.91], "O66": [5.87, 6.79, 0.79], "O67": [0.57, 2.14, 0.64], "O69": [2.18, 3.17, 2.62], "O70": [5.81, 6.01, 5.76], "O71": [6.52, 8.68, 6.24], "O72": [7.29, 3.04, 7.43], "O74": [10.33, 2.42, 6.41], "O75": [2.61, 5.46, 8.72], "O76": [2.28, 10.36, 7.15], "O77": [4.6, 3.43, 7.78], "O78": [9.07, 3.41, 9.43], "O79": [7.27, 5.32, 2.97], "O80": [0.27, 0.08, 5.95], "O81": [7.02, 8.41, 9.59], "O83": [2.28, 2.06, 5.35], "O85": [8.78, 6.88, 4.73], "O86": [10.14, 7.03, 2.25], "O87": [5.9, 1.06, 6.4], "O89": [1.39, 7.82, 0.56], "Zn92": [10.16, 6.84, 8.24], "Zn94": [1.06, 3.08, 4.17], "Zn95": [1.85, 4.0, 0.91], "Zn96": [10.22, 10.02, 7.42], "Zn98": [3.8, 2.9, 6.09], "Zn100": [1.78, 9.72, 5.17], "Zn102": [6.84, 1.18, 2.74], "Zn103": [1.7, 1.63, 9.96], "Zn104": [4.86, 1.91, 0.39], "Pt106": [4.15, 10.88, 6.7]}}, {"charge": "+2", "unpaired_electrons": 0, "carriers": "on or beside the defect", "lowest_of_the_charges_tried_at_fermi_levels": "above 1.14 eV and below 1.96 eV", "formation_energy_in_r2scan_ev": -0.89, "correction_included_in_hse06_ev": 1.14, "bonds_of_the_added_Pt": "O at 1.95, O at 1.97, O at 2.07, O at 2.13, In at 2.65, Zn at 2.84 Å", "other_minima": [{"uncorrected_energy_over_this_in_hse06_ev": 0.34, "unpaired_electrons": 0}], "unpaired_electrons_tried_in_either_method": [0, 2], "starts": {"HSE06": 2, "r²SCAN": 29}, "largest_force_ev_per_angstrom": 0.025, "relaxed_positions_of_atoms_that_moved_over_0.15_angstrom": {"Ga1": [5.78, 5.66, 3.96], "Ga2": [9.65, 0.9, 5.12], "Ga3": [9.52, 4.18, 10.91], "Ga9": [10.01, 4.14, 6.04], "Ga10": [1.17, 1.5, 6.8], "Ga13": [6.99, 2.92, 5.51], "Ga15": [5.85, 1.81, 8.17], "In16": [8.94, 1.66, 8.32], "In17": [2.75, 8.69, 7.9], "In18": [6.5, 4.57, 12.17], "In21": [1.77, 0.96, 1.88], "In22": [7.06, 10.36, 5.3], "In23": [9.73, 1.88, 1.83], "In27": [9.29, 5.38, 3.3], "In28": [4.3, 5.51, 7.06], "In29": [4.11, 4.36, -1.19], "In30": [4.2, 2.96, 3.07], "O32": [3.24, 2.67, 10.83], "O34": [8.2, 0.6, 1.47], "O35": [9.12, 3.85, 1.69], "O36": [7.78, 1.55, 4.5], "O38": [8.66, 0.31, 6.7], "O39": [4.3, 0.93, 8.74], "O41": [10.09, 10.7, 9.19], "O43": [1.57, 2.67, 8.2], "O44": [3.64, 7.44, 6.57], "O45": [4.66, 4.94, 2.68], "O46": [3.79, 9.72, 5.09], "O47": [2.23, 10.63, -0.17], "O49": [5.28, 3.24, 4.87], "O50": [2.53, 4.78, 6.06], "O51": [9.51, 8.28, 7.03], "O53": [8.33, 4.23, 5.3], "O54": [5.98, 2.67, 1.92], "O55": [2.18, 6.71, 3.13], "O56": [0.32, 5.04, -0.03], "O57": [0.05, 4.67, 4.52], "O60": [10.58, 1.62, 3.67], "O64": [7.19, 1.0, 9.24], "O65": [1.12, 7.88, 8.86], "O67": [0.49, 2.11, 0.71], "O69": [2.19, 3.15, 2.59], "O70": [5.85, 5.86, 5.75], "O71": [6.47, 8.62, 6.22], "O72": [7.2, 2.96, 7.39], "O74": [10.28, 2.37, 6.5], "O75": [2.63, 5.5, 8.67], "O76": [2.05, 10.66, 7.7], "O77": [4.54, 3.43, 7.78], "O78": [9.01, 3.4, 9.39], "O80": [0.28, 0.02, 5.99], "O82": [9.04, 9.76, 4.25], "O83": [2.21, 2.02, 5.37], "O85": [8.83, 6.83, 4.73], "O86": [10.17, 6.96, 2.19], "O87": [5.72, 0.85, 6.5], "Zn94": [1.06, 3.01, 4.13], "Zn95": [1.74, 3.81, 0.78], "Zn96": [10.22, 9.97, 7.45], "Zn98": [3.76, 2.83, 6.11], "Zn100": [1.73, 9.81, 5.04], "Zn102": [6.78, 1.13, 2.75], "Zn103": [2.5, 1.4, 9.49], "Zn104": [5.05, 1.93, 0.34], "Pt106": [3.95, 10.83, 6.89]}}, {"charge": "+1", "unpaired_electrons": 1, "carriers": "on or beside the defect", "formation_energy_in_r2scan_ev": 0.23, "correction_included_in_hse06_ev": 0.48, "bonds_of_the_added_Pt": "O at 1.88, O at 1.98, O at 2.33, In at 2.55 Å", "atoms_with_most_spin": [{"atom": "Pt106", "spin": 0.54}, {"atom": "O39", "spin": 0.4, "from_the_added_atom_angstrom": 1.9, "bonds": "Pt at 1.88, Ga at 2.01, Zn at 2.18 Å"}], "other_minima": [{"uncorrected_energy_over_this_in_hse06_ev": 0.32, "unpaired_electrons": 1}], "unpaired_electrons_tried_in_either_method": [1, 3], "starts": {"HSE06": 2, "r²SCAN": 26}, "largest_force_ev_per_angstrom": 0.042, "relaxed_positions_of_atoms_that_moved_over_0.15_angstrom": {"Ga1": [5.74, 5.48, 4.0], "Ga2": [9.73, 0.94, 5.07], "Ga3": [9.52, 4.21, 10.89], "Ga10": [1.18, 1.66, 6.6], "Ga13": [6.98, 2.88, 5.5], "Ga14": [5.02, 7.96, 5.46], "Ga15": [5.62, 1.92, 7.96], "In16": [8.61, 1.64, 8.42], "In17": [2.5, 8.88, 7.91], "In18": [6.48, 4.62, 12.15], "In19": [7.36, 10.32, 10.49], "In21": [1.75, 0.95, 2.02], "In23": [9.76, 1.88, 1.73], "In25": [11.13, 9.61, 10.44], "In27": [9.27, 5.46, 3.26], "In28": [4.23, 5.62, 7.12], "In29": [4.12, 4.37, -1.17], "In30": [4.22, 2.96, 2.94], "O34": [8.2, 0.62, 1.44], "O35": [9.18, 3.86, 1.68], "O38": [8.72, 0.42, 6.73], "O39": [3.97, 0.86, 8.38], "O41": [9.3, 10.61, 9.52], "O42": [10.79, 9.92, 1.53], "O43": [1.54, 2.62, 8.11], "O44": [3.63, 7.51, 6.62], "O45": [4.66, 4.93, 2.57], "O47": [2.29, 10.66, 0.08], "O49": [5.37, 3.56, 4.73], "O50": [2.52, 4.82, 6.03], "O54": [6.0, 2.65, 1.84], "O57": [0.04, 4.76, 4.43], "O58": [3.64, 8.25, 9.76], "O60": [10.72, 1.57, 3.54], "O64": [6.75, 1.1, 9.18], "O67": [0.53, 2.06, 0.6], "O68": [3.85, 1.01, 2.52], "O69": [2.18, 3.16, 2.49], "O70": [5.8, 6.03, 5.79], "O72": [7.18, 3.06, 7.39], "O74": [10.39, 2.45, 6.17], "O77": [4.49, 3.44, 7.72], "O78": [8.97, 3.38, 9.42], "O80": [0.41, 0.07, 6.06], "O83": [2.31, 2.13, 5.23], "O85": [8.86, 6.9, 4.75], "O87": [5.72, 1.25, 6.18], "Zn94": [1.04, 3.12, 4.04], "Zn96": [10.25, 10.13, 7.65], "Zn97": [5.38, 7.34, 9.92], "Zn98": [3.8, 3.03, 5.93], "Zn100": [1.81, 9.72, 5.11], "Zn102": [6.79, 1.14, 2.7], "Zn104": [5.19, 1.92, 0.16], "Pt106": [3.87, 10.63, 6.66]}}, {"charge": "0", "unpaired_electrons": 0, "carriers": "on or beside the defect", "lowest_of_the_charges_tried_at_fermi_levels": "above 1.96 eV", "formation_energy_in_r2scan_ev": 1.21, "bonds_of_the_added_Pt": "O at 1.99, O at 2.03, O at 2.27, In at 2.51, Zn at 2.61 Å", "shortest_new_or_shortened_unbridged_contacts_between_the_films_cations": ["In17–Zn100 at 2.92 Å"], "unpaired_electrons_tried_in_either_method": [0, 2], "starts": {"HSE06": 1, "r²SCAN": 26}, "largest_force_ev_per_angstrom": 0.035, "relaxed_positions_of_atoms_that_moved_over_0.15_angstrom": {"Ga1": [5.75, 5.47, 4.0], "Ga2": [9.71, 0.92, 5.11], "Ga3": [9.52, 4.21, 10.89], "Ga10": [1.17, 1.63, 6.63], "Ga13": [6.98, 2.89, 5.53], "Ga14": [5.01, 7.94, 5.47], "Ga15": [5.55, 1.81, 8.04], "In17": [2.51, 8.85, 7.87], "In18": [6.48, 4.61, 12.15], "In19": [7.37, 10.3, 10.52], "In21": [1.76, 0.95, 2.03], "In22": [7.01, 10.45, 5.3], "In23": [9.75, 1.89, 1.79], "In25": [11.16, 9.64, 10.46], "In27": [9.28, 5.46, 3.27], "In28": [4.22, 5.52, 7.07], "In29": [4.1, 4.35, -1.18], "In30": [4.21, 2.96, 2.96], "O32": [3.27, 2.61, 10.75], "O34": [8.21, 0.62, 1.47], "O35": [9.17, 3.87, 1.68], "O36": [7.83, 1.58, 4.48], "O38": [8.68, 0.38, 6.75], "O39": [3.99, 0.82, 8.5], "O41": [9.3, 10.59, 9.54], "O42": [10.79, 9.9, 1.55], "O43": [1.53, 2.62, 8.12], "O44": [3.64, 7.43, 6.61], "O45": [4.67, 4.92, 2.57], "O46": [4.02, 9.49, 4.94], "O47": [2.31, 10.66, 0.1], "O49": [5.36, 3.52, 4.74], "O50": [2.47, 4.82, 6.02], "O54": [6.0, 2.65, 1.85], "O57": [0.02, 4.75, 4.45], "O59": [3.05, 5.56, 11.18], "O60": [10.68, 1.59, 3.59], "O64": [6.77, 1.09, 9.23], "O66": [5.76, 6.77, 0.78], "O67": [0.51, 2.04, 0.65], "O68": [3.86, 1.0, 2.55], "O69": [2.18, 3.15, 2.51], "O70": [5.82, 5.99, 5.79], "O71": [6.54, 8.68, 6.24], "O72": [7.14, 3.0, 7.41], "O74": [10.35, 2.43, 6.24], "O77": [4.48, 3.41, 7.72], "O78": [8.96, 3.37, 9.42], "O80": [0.36, 0.07, 6.08], "O83": [2.27, 2.13, 5.24], "O85": [8.87, 6.9, 4.75], "O87": [5.62, 1.2, 6.22], "O90": [5.4, 10.69, 0.13], "Zn94": [1.05, 3.13, 4.06], "Zn96": [10.25, 10.11, 7.67], "Zn98": [3.9, 2.75, 5.98], "Zn100": [1.84, 9.75, 5.18], "Zn102": [6.77, 1.13, 2.7], "Zn103": [2.33, 1.26, 9.52], "Zn104": [5.19, 1.91, 0.17], "Pt106": [3.83, 10.59, 6.64]}}, {"charge": "−1", "unpaired_electrons": 1, "carriers": "some spread over the cell", "bonds_of_the_added_Pt": "O at 2.00, O at 2.03, O at 2.27, In at 2.51, Zn at 2.60, Zn at 2.94 Å", "shortest_new_or_shortened_unbridged_contacts_between_the_films_cations": ["In17–Zn100 at 2.91 Å"], "atoms_with_most_spin": [{"atom": "Pt106", "spin": 0.04}], "unpaired_electrons_tried_in_either_method": [1], "starts": {"HSE06": 2, "r²SCAN": 27}, "largest_force_ev_per_angstrom": 0.016, "relaxed_positions_of_atoms_that_moved_over_0.15_angstrom": {"Ga1": [5.75, 5.46, 4.01], "Ga2": [9.7, 0.92, 5.11], "Ga3": [9.52, 4.21, 10.89], "Ga10": [1.16, 1.64, 6.64], "Ga13": [6.98, 2.89, 5.53], "Ga14": [5.01, 7.94, 5.47], "Ga15": [5.55, 1.82, 8.04], "In16": [8.62, 1.63, 8.41], "In17": [2.51, 8.87, 7.88], "In18": [6.49, 4.61, 12.15], "In19": [7.38, 10.31, 10.51], "In21": [1.75, 0.94, 2.03], "In22": [7.0, 10.45, 5.3], "In23": [9.75, 1.89, 1.78], "In25": [11.16, 9.65, 10.46], "In27": [9.28, 5.47, 3.27], "In28": [4.21, 5.52, 7.07], "In29": [4.1, 4.35, -1.17], "In30": [4.21, 2.96, 2.96], "O32": [3.27, 2.61, 10.75], "O34": [8.21, 0.62, 1.47], "O35": [9.17, 3.87, 1.69], "O36": [7.82, 1.59, 4.47], "O38": [8.66, 0.38, 6.74], "O39": [3.98, 0.82, 8.5], "O41": [9.31, 10.59, 9.54], "O42": [10.8, 9.92, 1.56], "O43": [1.53, 2.63, 8.13], "O44": [3.65, 7.44, 6.62], "O45": [4.66, 4.92, 2.57], "O46": [4.03, 9.49, 4.94], "O47": [2.31, 10.66, 0.09], "O49": [5.36, 3.53, 4.74], "O50": [2.47, 4.83, 6.02], "O52": [2.08, 10.02, 3.26], "O54": [5.99, 2.65, 1.85], "O57": [0.02, 4.76, 4.46], "O58": [3.66, 8.24, 9.76], "O59": [3.05, 5.56, 11.18], "O60": [10.68, 1.6, 3.6], "O64": [6.78, 1.09, 9.22], "O66": [5.75, 6.77, 0.78], "O67": [0.51, 2.04, 0.64], "O68": [3.86, 1.0, 2.55], "O69": [2.17, 3.15, 2.51], "O70": [5.82, 5.99, 5.79], "O71": [6.54, 8.68, 6.24], "O72": [7.13, 3.0, 7.41], "O74": [10.33, 2.43, 6.26], "O77": [4.47, 3.41, 7.72], "O78": [8.97, 3.38, 9.41], "O80": [0.35, 0.07, 6.08], "O83": [2.26, 2.14, 5.25], "O85": [8.86, 6.91, 4.75], "O87": [5.62, 1.21, 6.22], "O90": [5.4, 10.69, 0.13], "Zn94": [1.04, 3.14, 4.06], "Zn96": [10.25, 10.12, 7.68], "Zn98": [3.89, 2.73, 5.98], "Zn100": [1.84, 9.76, 5.19], "Zn102": [6.78, 1.13, 2.7], "Zn103": [2.33, 1.27, 9.53], "Zn104": [5.19, 1.91, 0.17], "Pt106": [3.83, 10.59, 6.63]}}]}